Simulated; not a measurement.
{"formula": "Ca8Pd2Al", "space_group": "C2/m", "property": "Bader charges", "method": {"name": "r²SCAN, with Bader's analysis of the density", "program": "our DFT code", "known_error": "In our tests on over 100 crystals, our DFT code's and VASP's mean charges of an element differed by 0.01 e in the median, and by about 0.3 e at most, in perchlorates, where our DFT code's match a calculation with all the electrons."}, "notes": ["Sites are numbered by element in the order of the structure's list, and are given only where an element's atoms differ by 0.05 e or more.", "A Bader charge is not an oxidation state: in a salt it's usually smaller, and in an alloy it also counts how the atoms share the space.", "Our own script averages the atoms' charges, and gives any maximum of the density on a bond between two like atoms of a non-metal or metalloid to those atoms.", "Electrons between the atoms, as in an electride, count as an atom's unless the density has a maximum there."], "values": {"mean_charges_e": {"Ca": 1.15, "Pd": -3.14, "Al": -2.94}, "charges_of_unlike_sites_e": {"Ca1": 1.2, "Ca2": 1.16, "Ca3": 1.12}, "mean_basin_volumes_Å3": {"Ca": 19.4, "Pd": 59.0, "Al": 69.2}}, "structure": {"cell": {"a": 9.174, "b": 13.534, "c": 5.69, "beta": 104.23}, "sites": [["Ca", "4g", 0, 0.2412, 0], ["Ca", "4i", 0.3736, 0, 0.193], ["Ca", "8j", 0.1936, 0.1308, 0.5803], ["Pd", "4h", 0, 0.3164, 0.5], ["Al", "2a", 0, 0, 0]], "relaxed_in": "r²SCAN", "starting_structure": "a calculated one from the Alexandria database"}, "ground_state": {"method": "r²SCAN", "program": "our DFT code", "energy_above_hull_meV_per_atom": 69, "magnetic_order": "none"}, "run_times": {"this_property": ["Our DFT code, r²SCAN single point with Bader charges (11 atoms, 288 k-points): 14 s on 16 vCPUs (AMD EPYC)."]}}